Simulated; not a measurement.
{"series": "Co*, on the clean faces of conductors", "what_changes": "the face", "about": "These values are gathered from the members' own records, and the series may have further members that aren't given here. A pair of members is compared in the methods that have both. The methods disagree on it if two put it in opposite orders, each by more than any stated margin, and it's otherwise too close to tell if one is within that margin. Signs are counted likewise. A percentage is null where the mean size is within the margin. Agreement between methods doesn't show that they're right.", "quantities": [{"quantity": "the energy of Co(solid) → Co*, in eV", "methods_and_checks": ["Plane-wave PAW DFT. rev-vdW-DF2 made the structures and vibrations, from starts that learned potentials proposed, and r²SCAN+rVV10, optB88-vdW and RPBE are single points on those structures. optB88-vdW is close kin to rev-vdW-DF2, so their agreement shows little, and RPBE has no dispersion, so it binds large fragments too weakly. A star marks what is adsorbed. Each fragment is alone in its cell on a clean face, where a film that grows is crowded and rough. Energies are electronic, with no zero-point energy unless they say so. Against 9 binding energies of H, O and small molecules on Ru, Rh and Ir, derived from measurements, the mean absolute error was 0.33 eV (29% of the mean size) in rev-vdW-DF2, 0.49 (43%) in r²SCAN+rVV10, 0.33 (29%) in optB88-vdW and 0.29 (25%) in RPBE. In rev-vdW-DF2, all of them were too strong. RPBE's error is mostly that of NH₃ and two alkanes, which it binds too weakly or not at all. In rev-vdW-DF2, 7 differences between them of over 0.2 eV (0.61 on average) were 25% off, and 100% had the right sign. So rev-vdW-DF2 missed our pass mark (0.2 eV and 25%, with differences under 50% off and 85% right in sign). Trends between faces are barely tested. No measured case had a halogen, a precursor or a large ligand, or was on Mo or a compound."], "members": [{"member": "Co(0001)", "rev-vdW-DF2": 1.03, "r²SCAN+rVV10": 0.95, "optB88-vdW": 0.98, "RPBE": 0.94}, {"member": "CoAl(110)", "note": "It has a moment, but r²SCAN+rVV10 would make the whole slab a magnet. So that method ran without spin, and its energy includes rev-vdW-DF2's change with spin, of -0.68 eV. It has a moment in RPBE that differs from rev-vdW-DF2's by over 2 μB, so that energy may include the slab's own magnetism. It had the program's warning on its electronic state: unconfirmed state. The solid metal has r²SCAN+rVV10's own change with spin, which is larger than rev-vdW-DF2's. So no energy against it is given in that method where the surface takes rev-vdW-DF2's.", "rev-vdW-DF2": 0.96, "optB88-vdW": 0.91, "RPBE": 0.7}, {"member": "CoSi(100)", "note": "It has a moment, but r²SCAN+rVV10 would make the whole slab a magnet. So that method ran without spin, and its energy includes rev-vdW-DF2's change with spin, of -0.08 eV. The solid metal has r²SCAN+rVV10's own change with spin, which is larger than rev-vdW-DF2's. So no energy against it is given in that method where the surface takes rev-vdW-DF2's.", "rev-vdW-DF2": 1.12, "optB88-vdW": 1.08, "RPBE": 0.96}, {"member": "CoSi₂(110)", "rev-vdW-DF2": -1.18, "r²SCAN+rVV10": -1.08, "optB88-vdW": -1.07, "RPBE": -1.26}, {"member": "CoSi₂(111)", "rev-vdW-DF2": -0.24, "r²SCAN+rVV10": -0.29, "optB88-vdW": -0.21, "RPBE": -0.38}], "agreement": {"margin": 0.05, "all methods but RPBE": {"on_each_member's_sign": {"agree": 5, "disagree": 0}, "on_each_pair's_order": {"agree": 10, "disagree": 0}}, "all methods": {"on_each_member's_sign": {"agree": 5, "disagree": 0}, "on_each_pair's_order": {"agree": 9, "disagree": 0, "too_close_to_tell": 1}}, "optB88-vdW against rev-vdW-DF2": {"on_each_member's_sign": {"agree": 5, "disagree": 0}, "on_each_pair's_order": {"agree": 10, "disagree": 0}, "mean_difference": 0.0, "mean_absolute_difference_as_percent_of_the_mean_size": 6.2, "mean_absolute_difference_in_changes_between_members_as_percent_of_their_mean_size": 6.8}, "r²SCAN+rVV10 against rev-vdW-DF2": {"on_each_member's_sign": {"agree": 3, "disagree": 0}, "on_each_pair's_order": {"agree": 3, "disagree": 0}, "mean_difference": -0.01, "mean_absolute_difference_as_percent_of_the_mean_size": 9.4, "mean_absolute_difference_in_changes_between_members_as_percent_of_their_mean_size": 8.1}, "RPBE against rev-vdW-DF2": {"on_each_member's_sign": {"agree": 5, "disagree": 0}, "on_each_pair's_order": {"agree": 9, "disagree": 0, "too_close_to_tell": 1}, "mean_difference": -0.146, "mean_absolute_difference_as_percent_of_the_mean_size": 16.1, "mean_absolute_difference_in_changes_between_members_as_percent_of_their_mean_size": 7.3}}}]}